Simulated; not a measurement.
{"formula": "TiC", "space_group": "Fm-3m", "property": "core-level binding energy in X-ray photoemission", "of": {"line": "C 1s"}, "method": {"name": "HSE06 without the valence electrons' spin–orbit coupling, with a core electron lifted to the Fermi level on one atom in a supercell of 54 atoms, and the valence electrons relaxed (ΔSCF)", "program": "dft", "known_error": "In our tests without moments, this calculation in HSE06 missed 25 measured lines of B to Ti by 0.45 eV on average, mostly on the low side."}, "notes": ["The energies are the calculation's own, with no measured line to set their scale. In the supercell, the DFT code's search for a lower state of the electrons was off. Satellites, vibrations and surfaces are left out."], "structure": {"cell": {"a": 4.328}, "sites": [["Ti", "4a", 0, 0, 0], ["C", "4b", 0.5, 0.5, 0.5]], "relaxed_in": "r²SCAN", "starting_structure": "a measured one from the Crystallography Open Database"}, "values": {"binding_energy_from_the_fermi_level_eV": 281.09, "counted_from": "the Fermi level"}, "measured": ["The measured binding energy of the core level of its C atoms is 281.5 eV, for the 1s line, counted from the Fermi level, by x-ray photoemission, on a single crystal (Kataev et al., Carbon, 2018)."], "ground_state": {"method": "r²SCAN", "program": "dft", "energy_above_hull_meV_per_atom": 0, "magnetic_order": "none"}, "notes_on_the_results": {"notes": ["The same calculation in plain r²SCAN gives 281.39 eV. Part of that difference is the core's own, and alike in all of the element's crystals.", "The energies include −0.08 eV, by which a finer search of the k-points moves their zero in the ground state's own functional."]}, "run_times": {"this_property": ["HSE06 single point (2 atoms, 12×12×12 k-mesh): 24 s on 16 vCPUs (Intel Xeon).", "HSE06 ΔSCF core-level binding energy from a ground state and a spin-polarised core-hole run (54 atoms, 4×4×4 k-mesh): 4.4 h on 16 vCPUs (AMD EPYC).", "r²SCAN single point (2 atoms, 12×12×12 k-mesh): 6 s on 4 vCPUs (Intel Xeon).", "r²SCAN ΔSCF core-level binding energy from a ground state and a spin-polarised core-hole run (54 atoms, 4×4×4 k-mesh): 50 s on 16 vCPUs (AMD EPYC).", "Together these used 70 vCPU-hours."]}}